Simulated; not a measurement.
{"formula": "Ca4ScZn5", "space_group": "P4/mmm", "property": "plasma frequency and Fermi velocity", "method": {"name": "r²SCAN", "program": "The DFT code and BoltzTraP2 26.3.1", "known_error": "In our tests on 28 metals, its plasma frequencies missed the measured ones by 13% in the median and were mostly too high, most of all in the magnets Fe and FeSn, at 1.7 and 2.6 times the measured."}, "notes": ["BoltzTraP2 interpolated the bands from 570 irreducible k-points. The sums over the Fermi surface are at 300 K, without spin–orbit coupling. The plasma frequency is Drude's, unscreened. All electrons are taken to have one mean free path λ, which isn't calculated. Correlations that make electrons heavier are left out."], "structure": {"cell": {"a": 3.568, "c": 18.064}, "sites": [["Ca", "2g", 0, 0, 0.1893], ["Ca", "2g", 0, 0, 0.3965], ["Sc", "1a", 0, 0, 0], ["Zn", "1d", 0.5, 0.5, 0.5], ["Zn", "2h", 0.5, 0.5, 0.0791], ["Zn", "2h", 0.5, 0.5, 0.2943]], "relaxed_in": "r²SCAN", "starting_structure": "a calculated one from the Alexandria database"}, "values": {"plasma_frequency_eV": 4.96, "rms_fermi_velocity_1e5_m_per_s": 5.8, "resistivity_times_mean_free_path_1e-16_ohm_m2": 12.2, "lowest_plasma_frequency_eV": 4.28, "highest_plasma_frequency_eV": 5.27, "resistivity_times_mean_free_path_along_best_axis_1e-16_ohm_m2": 11.1, "resistivity_times_mean_free_path_along_worst_axis_1e-16_ohm_m2": 15.3}, "ground_state": {"method": "r²SCAN", "program": "dft", "energy_above_hull_meV_per_atom": 29, "magnetic_order": "none"}, "notes_on_the_results": {"notes": ["The plasma frequency is 5.27 eV in the ab plane and 4.28 along c, with a root mean square of 4.96. On their own k-mesh, these sums have 0.64 states per eV and atom at the Fermi level.", "The resistivity times λ is 11.1 × 10⁻¹⁶ Ω m² in the ab plane and 15.3 along c, with a harmonic mean of 12.2."]}, "run_times": {"this_property": ["r²SCAN single point with band energies (10 atoms, 256 k-points, bands at 45 k-points): 20 s on 4 vCPUs (AMD EPYC).", "r²SCAN single point with band energies, 6 runs (10 atoms, 256 k-points): from 12 s (bands at 108 k-points) to 20 s (bands at 320 k-points) on 16 vCPUs (AMD EPYC), summing to 99 s.", "BoltzTraP2, band interpolation and Boltzmann transport, 4 runs (10 atoms, 10 bands): from 7 s (45 irreducible k-points) to 12 s (570 irreducible k-points) on 4 vCPUs (AMD EPYC), summing to 35 s.", "Together these used 30 vCPU-minutes."]}}